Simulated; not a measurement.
{"formula": "Y2S3", "space_group": "Pnma", "property": "point defect", "of": {"defect": "Mg on Y's site", "site": ["Y", "4c", 0.0099, 0.25, 0.1869]}, "method": {"name": "DD-RSH-CAM supercell at one k-point, with the atoms held where r²SCAN left them after a search in PBEsol, and corrected for its size", "program": "VASP 6.6.1, with our DFT code for the band gap and the permittivities, and pydefect 0.10.1 for the correction", "known_error": "Four deep acceptors' levels were 0.4 to 1.2 eV deeper than measured."}, "notes": ["Charges from +1 to −1 were calculated, in a supercell of 60 atoms whose images lie 10.5 Å apart. There, at one mean-value k-point, away from Γ, VASP relaxed eleven defect structures with PBEsol, and then, with r²SCAN, the best at each charge that the defect held. A relaxation stops, often at its first step in the second functional, once it is predicted to gain under 4 meV more in the first or 8 meV in the second, and that gain is counted. One that runs out of steps may have up to 50 meV left. The size correction (after Kumagai and Oba) uses a static permittivity of 16.5 to 18.2 by axis. Of two sites it is on the one that is lowest at a charge of −1, by 0.05 eV in PBEsol. Its other charges were started only there, and on another site its levels may differ.", "This Mg has no valence electron left to give once the defect's charge is −1, so at +1 the further holes are on the host's atoms. Only the nearest neighbours are listed, so longer bonds may be left out.", "The remaining notes are on the crystal's structure and ground state.", "A real form can lie above another if it is made at high pressure or temperature. DFT can also misrank two forms, as r²SCAN puts rutile above anatase, and hcp Co above bcc."], "caution": "The crystal's structure or ground state is in some doubt; see the notes after the results.", "structure": {"cell": {"a": 10.638, "b": 3.872, "c": 10.512}, "sites": [["Y", "4c", 0.0099, 0.25, 0.1869], ["Y", "4c", 0.1916, 0.25, 0.5046], ["S", "4c", 0.1188, 0.25, 0.9445], ["S", "4c", 0.273, 0.25, 0.1949], ["S", "4c", 0.4535, 0.25, 0.8729]], "relaxed_in": "r²SCAN", "starting_structure": "a calculated one from the Materials Project"}, "values": {"host_band_gap_eV": 1.66, "stable_charges": [1, -1], "transition_levels": [{"charges": "+1/-1", "above_valence_band_eV": 0.66, "below_conduction_band_eV": 1.0}]}, "ground_state": {"method": "r²SCAN", "program": "our DFT code", "energy_above_hull_meV_per_atom": 17, "magnetic_order": "none"}, "notes_on_the_results": {"notes": ["VASP then ran DD-RSH-CAM on three of the defect's structures and on the perfect cell, with the atoms held. Those are the states that were stable in r²SCAN or might become so, and the hybrid hasn't tested any other charge. The valence-band top is the perfect cell's highest level, moved by r²SCAN's step from its k-point to the true top, and the gap of 1.7 eV is DD-RSH-CAM's by our DFT code. DD-RSH-CAM's share of exact exchange falls from 100% at short range to 14% at long range, which is the inverse of the crystal's electronic permittivity, and is half way between at 0.4 Å.", "As the Fermi level rises through the gap, the defect's charge goes from +1 to −1. (+1/−1) lies 0.66 eV above the valence-band top and 1.00 eV below the conduction-band bottom. It takes more than one electron at once (negative U), and there the charge 0 lies 0.10 eV higher.", "Counting from the valence-band top, the study from r²SCAN's energies, in HSE06's gap of 1.5 eV, has (+1/0) at 0.45 eV; (0/−1) at 0.45 eV. That puts (+1/0) 1.01 eV and (0/−1) 1.00 eV below HSE06's conduction-band bottom. That study's energy at a charge of 0 isn't plain r²SCAN's, whose self-interaction tends to spread a carrier. The trapped hole's energy is taken from its orbital, as calculated in the same structure without that carrier.", "At a charge of −1, it has 7 S at 2.72 to 2.89 Å, where Y had 7 S at 2.74 to 2.81 Å. At a charge of +1, it has 6 S at 2.41 to 2.90 Å, where Y had 7 S at 2.74 to 2.81 Å (of which 1 S is now 3.35 Å away), and lies 0.5 Å off the site, and one S atom has moved 1.2 Å towards the defect's site, and two S have formed a bond of 2.12 Å.", "With self-interaction taken out, the study in r²SCAN traps a hole 0.45 eV from the valence-band top, at a charge of 0. Methods can differ by half an eV or more on such a carrier, even on one structure.", "The remaining notes are on the crystal's structure and ground state.", "The crystal lies 17 meV per atom above another structure of this formula, one built by analogy with a form of Tm₂S₃, in space group Ia-3.", "Another structure of this formula, a measured one (COD 4030479) in space group P2_1/m, lies 7 meV per atom below the crystal.", "At its size, the gap in r²SCAN is typically 20 to 40% too narrow, by our tests, and can be under half the real one."]}, "run_times": {"this_property": ["Our DFT code, r²SCAN DFPT permittivity and Born charges with their ground state (20 atoms, 72 k-points, further k-points of its own for the field's response): 79 s on 16 vCPUs (AMD EPYC).", "Our DFT code, RPA@r²SCAN dielectric matrix at one q-point with its ground state (20 atoms, 2 k-points, 1,806 empty bands, 150 eV screening cutoff): 2.4 min on 16 vCPUs (Intel Xeon).", "Our DFT code, DD-RSH-CAM single point (20 atoms, 32 k-points): 86 s on 32 vCPUs (Intel Xeon).", "Our DFT code, r²SCAN single point (20 atoms, 24 k-points): 11 s on 4 vCPUs (Intel Xeon).", "Our DFT code, HSE06 single point (20 atoms, 32 k-points): 57 s on 32 vCPUs (Intel Xeon).", "Our DFT code, r²SCAN single point with band energies (20 atoms, 48 k-points, bands at 4 k-points): 18 s on 4 vCPUs (Intel Xeon).", "Our DFT code, r²SCAN DFPT Γ-point phonons, permittivity and Born charges with their ground state (20 atoms, 72 k-points, further k-points of its own for the field's response): 2.7 min on 16 vCPUs (AMD EPYC).", "pydefect, finite-size charge corrections, 20 runs: 2 to 6 s each on 4 vCPUs, summing to 66 s.", "Its runs, timed or not, include those on the perfect crystal, and the semilocal search for the defect's structures."]}}